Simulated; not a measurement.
{"formula": "Fe2NiRh", "space_group": "I4/mmm", "property": "optical response and colour of a metal", "method": {"name": "r²SCAN", "program": "dft", "known_error": "In our tests on 21 metals, its reflectance near 633 nm missed the measured one by 4 percentage points in the median, but by 19 to 28 in copper, TiN and AuAl₂, and in an earlier test by 38 in VN."}, "notes": ["The spectrum is that of independent particles, without local fields or spin–orbit coupling. The free electrons' damping isn't calculated, but taken as 0.1 eV. The transitions between bands are smeared by 0.1 eV, and their lifetimes, which would smooth peaks and dips, are left out.", "A reflectance is a flat surface's at normal incidence, and the colour is that of its mirror reflection in daylight. They and ε are means over polarisations. The film is free-standing and has that mean ε, and the sunlight is AM1.5G. The sphere is far smaller than the wavelength, and a value for a range is a mean over photon energy. The dip is the lowest clear local minimum from 390 to 750 nm, and its place is only rough.", "These are the figures of the magnetic order that is given, and can change much with that order. The plasma energy and colour can be far off if the moments are false.", "The lowest plasmon is taken as the first energy at which ε₁ rises through zero with an ε₂ under 2, or under 5 if that zero is sharp.", "The remaining notes are on the crystal's structure and ground state.", "r²SCAN puts the magnetic metals Cr, Fe and Co too low in energy beside many of their compounds, so one that has been made can seem unstable, most of all where that element is among its competing phases.", "r²SCAN can give a metal moments that are too large, or that the real one lacks, and can choose the wrong order."], "caution": "The crystal's structure or ground state is in some doubt; see the notes after the results.", "structure": {"cell": {"a": 3.843, "c": 6.749}, "sites": [["Fe", "4d", 0, 0.5, 0.25], ["Ni", "2a", 0, 0, 0], ["Rh", "2b", 0, 0, 0.5]], "relaxed_in": "r²SCAN", "starting_structure": "a calculated one from the Alexandria database"}, "values": {"unscreened_plasma_energy_of_free_electrons_eV": 6.16, "least_unscreened_plasma_energy_over_polarisations_eV": 6.03, "polarisation_of_plasmon_and_onset": "none, as they are those of the mean ε", "lowest_plasmon_eV": null, "interband_onset_eV": null, "reflectance_percent": {"450 nm": 60, "550 nm": 59, "633 nm": 58, "650 nm": 58}, "permittivity_at_633_nm": {"ε1": 1.1, "ε2": 26}, "dip_in_reflectance": {"wavelength_nm": 610, "reflectance_percent": 57}, "interband_ε2": {"0.5 eV": 18, "0.75 eV": 12, "1 eV": 20, "1.25 eV": 28, "1.5 eV": 30, "2 eV": 26, "3 eV": 19, "5 eV": 5.7}, "colour_CIELAB": {"L*": 81, "a*": 0, "b*": -1, "C*": 2}, "sunlight_absorbed_by_an_opaque_piece_percent": 38, "daylight_through_a_10_nm_film_percent": 16, "width_of_hyperbolic_range_eV": 0.0, "absorption_of_a_small_sphere_in_water_um2_per_um3": {"400 to 700 nm": 11, "700 to 1350 nm": 4.9}, "mean_interband_ε2_from_800_to_2500_nm": 21}, "ground_state": {"method": "r²SCAN", "program": "dft", "energy_above_hull_meV_per_atom": 72, "magnetic_order": "ferromagnetic"}, "notes_on_the_results": {"notes": ["The free electrons' plasma energy is 6.16 eV (6.0 across c and 6.4 along c). The mean ε₁ first rises through zero at 1.10 eV, but with an ε₂ of 27 that is too damped to count as a plasmon. The mean ε has no plasmon up to 24 eV.", "Up to 8 eV, the mean ε₂ of the transitions between bands has a local peak of 30 at 1.5 eV. It is already over 1 at 0.3 eV, the lowest energy that is looked at, so no onset is given.", "At 633 nm, by axis, ε is −1.5 + 24i across c and 6.2 + 31i along c.", "The absorption of a small sphere of it in water has no strong, clear peak between 0.5 and 5 eV, but rises to 91 μm² per μm³ by 5 eV. The sphere's plasmon needs ε₁ near −3.5 and a small ε₂.", "From 1.44 eV to 2.08 eV, ε₁ is negative for one polarisation and positive for another, and that is the widest of several such stretches. But to count as hyperbolic it has to be larger in size than ε₂ in both, and no such range is 0.05 eV wide. Within that stretch it comes nearest at 1.76 eV, where ε is −3.8 + 28i across c and 7.3 + 28i along c.", "The remaining notes are on the crystal's structure and ground state.", "The ground state leaves out spin–orbit coupling, which is strong on Rh, and can change or remove the moments, and with them the order and any gap."]}, "run_times": {"this_property": ["r²SCAN single point with independent-particle optics (4 atoms, 4,500 k-points, 2,250-point k-mesh for the optics, 76 bands, k·p interpolation between the k-points, spin-polarised): 2.4 min on 4 vCPUs (AMD EPYC)."]}}